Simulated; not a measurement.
{"formula": "BaNdFe2O5", "space_group": "P4/mmm", "property": "band gap", "method": {"name": "HSE06, without phonons or spin–orbit coupling", "program": "our DFT code", "known_error": "In our tests on 44 magnetic insulators of 3d metals, HSE06 missed the measured gap, mostly an edge of absorption, by 0.7 eV on average, and was usually too wide."}, "notes": ["Whether the gap is direct is judged in the zone of the magnetic cell, which is twice as large as the crystal's primitive cell and folds its bands.", "Real 4f levels can lie within the gap, and absorb light below it.", "The remaining notes are on the crystal's structure and ground state.", "A real form can lie above another if it is made at high pressure or temperature. DFT can also misrank two forms, as r²SCAN puts rutile above anatase, and hcp Co above bcc.", "Nd is calculated as trivalent, with its 4f electrons held in the core, so their moment and levels are left out. Its PAW file is pslibrary's, regenerated with an added f projector that was set by agreement with VASP.", "r²SCAN+U can choose the wrong magnetic order, or give one to a crystal that really has none."], "caution": "The crystal's structure or ground state is in some doubt; see the notes after the results.", "values": {"band_gap_eV": 1.51, "gap_type": "indirect", "least_direct_gap_eV": 1.62, "sizes_of_the_largest_moments_within_atomic_spheres_μB": {"Fe": 3.77}}, "structure": {"cell": {"a": 3.974, "c": 7.585}, "sites": [["Ba", "1a", 0, 0, 0], ["Nd", "1b", 0, 0, 0.5], ["Fe", "2h", 0.5, 0.5, 0.2646], ["O", "1c", 0.5, 0.5, 0], ["O", "4i", 0, 0.5, 0.3014]], "relaxed_in": "r²SCAN+U (U = 2.5 eV on Fe)", "starting_structure": "a measured one from the Crystallography Open Database"}, "ground_state": {"method": "r²SCAN+U", "program": "our DFT code", "energy_above_hull_meV_per_atom": 18, "band_gap_eV": 0.94, "magnetic_order_without_4f_moments": "antiferromagnetic"}, "notes_on_the_results": {"notes": ["The remaining notes are on the crystal's structure and ground state.", "Another structure of this formula, one from the Materials Project in space group Pmma, lies 7 meV per atom below the crystal.", "The lowest calculated mixture of competing phases rests on the fitted energy of Fe, with which that metal's compounds are usually off by 0.1 eV for each of its atoms, and seldom by over 0.3. Alloys and other metal-rich compounds of Fe are left out in r²SCAN+U, and one of them might lower the mixture."]}, "run_times": {"this_property": ["Our DFT code, HSE06 single point with band energies (18 atoms, 32 k-points, bands at 4 k-points, spin-polarised): 3.4 min on 16 vCPUs (AMD EPYC)."]}}